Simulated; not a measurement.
{"formula": "BiMg2MnO6", "space_group": "Cmcm", "property": "relaxed structure and formation energy", "method": {"name": "r²SCAN+U (U = 1.7 eV on Mn)", "program": "dft", "known_error": "On oxides and halides with a U in our tests, it missed measured formation enthalpies by 0.03 eV per atom and volumes by 1% on average. Its competing phases and elements may have used any of our builds. Put on one zero, their energies agreed within 0.13 meV per atom in nine of ten, but about one magnetic run in fifty ended in another state."}, "notes": ["A learned potential took the relaxation's first steps, and DFT finished it. No distortion of lower symmetry was looked for, except any that an order of spins or orbitals brings, so the crystal may be unstable against one.", "The values with spin–orbit coupling rest on a further run, with no atom moved and the spins started along c. All the others leave it out. In our tests on four compounds of Pb, formation energies lay 0.12 eV per atom below measured enthalpies on average without the coupling, and 0.03 below with it.", "The hull is built from a list of measured and predicted phases of these elements, in the same method. Most of those were relaxed by a learned potential and then loosely by DFT, which in a few left the potential's cell as it was.", "The energies of the metals with a U, and of O₂, F₂ and Cl₂, each have a shift that is fitted to measured formation enthalpies.", "A label such as O1 counts that element's sites, in the structure's order.", "The formation energy is relative to rhombohedral Bi, hcp Mg, Mn's fitted energy and O₂'s fitted energy.", "Our list of phases has no other structure of this formula, so none was compared.", "Its gap is called direct or indirect in the zone of the magnetic cell, which is twice as large as the crystal's primitive cell and folds its bands.", "In our tests on oxides, the gap in r²SCAN with a U missed measured ones by 0.5 eV on average, and was about as often too wide as too narrow.", "r²SCAN+U can choose the wrong magnetic order, or give one to a crystal that really has none."], "caution": "Some of these results are doubtful; see the notes after them.", "structure": {"cell": {"a": 7.913, "b": 12.197, "c": 5.409}, "sites": [["Bi", "4c", 0, 0.0941, 0.25], ["Mg", "8g", 0.1942, 0.4104, 0.25], ["Mn", "4c", 0, 0.6965, 0.25], ["O", "8e", 0.1687, 0, 0], ["O", "8f", 0, 0.3839, 0.0082], ["O", "8g", 0.1738, 0.7729, 0.25]], "relaxed_in": "r²SCAN+U (U = 1.7 eV on Mn)", "before_relaxation": {"source": "a calculated one from the Open Quantum Materials Database", "space_group": "Cmcm", "cell": {"a": 7.866, "b": 11.956, "c": 5.38}, "sites": [["Bi", "4c", 0, 0.0996, 0.25], ["Mg", "8g", 0.1941, 0.4133, 0.25], ["Mn", "4c", 0, 0.6955, 0.25], ["O", "8e", 0.1688, 0, 0], ["O", "8f", 0, 0.3874, 0.0107], ["O", "8g", 0.1805, 0.7712, 0.25]]}}, "values": {"formation_energy_eV_per_atom": -2.043, "energy_above_hull_meV_per_atom": 135, "band_gap_eV": 2.11, "gap_is_direct": false, "least_direct_gap_eV": 2.12, "density_g_per_cm3": 5.2, "volume_Å3_per_atom": 13.05, "magnetic_order": "antiferromagnetic", "kind_of_order_is_decided_in_this_method": false, "net_moment_μB_per_formula_unit": 0.0, "formation_energy_with_spin_orbit_eV_per_atom": -2.001, "band_gap_with_spin_orbit_eV": 2.11, "dimensions_of_bonding": 3, "is_polar": false, "nearest_neighbours_Å": {"Mn–O": 1.66, "Mg–O": 1.98, "Bi–O": 2.22}, "neighbours": {"Bi": "4 O at 2.22 Å [BiO₄, all to one side, with angles of 74, 75 and 118°]", "Mg": "5 O (1 at 1.98, 2 at 2.04 and 2 at 2.05 Å) [MgO₅ square pyramid]", "Mn": "4 O (2 at 1.66 and 2 at 1.71 Å) [MnO₄ tetrahedron]", "O1": "2 Mg at 2.05 Å and 2 Bi at 2.22 Å", "O2": "1 Mn at 1.71 Å and 2 Mg at 2.04 Å", "O3": "1 Mn at 1.66 Å and 1 Mg at 1.98 Å"}, "shortest_distances_of_other_pairs_Å": {"Mg–Mg": 3.07, "Bi–Mg": 3.3, "Mg–Mn": 3.37, "Bi–Bi": 3.55, "Bi–Mn": 3.72}, "lowest_mixture_of_other_formulas": [{"formula": "Mg2MnO4", "space_group": "P4_122", "share_of_atoms": 0.7, "formation_energy_eV_per_atom": -2.598, "structure_is_by_analogy": true}, {"formula": "BiO2", "space_group": "C2/c", "share_of_atoms": 0.3, "formation_energy_eV_per_atom": -1.199, "structure_is_from": "the Materials Project"}], "energy_above_that_mixture_meV_per_atom": 135}, "notes_on_the_results": {"notes": ["Through its 4 O, Bi shares edges with 2 Bi and 2 Mg, and corners with 4 Mg. Through its 5 O, Mg shares edges with 1 Bi and 1 Mg, and corners with 2 Bi, 2 Mg (Mg–O–Mg 116°) and 3 Mn. Through its 4 O, Mn shares corners with 6 Mg.", "The magnetic order is undecided, since the lowest states are too close to rank with confidence.", "The gap depends on the order: in r²SCAN+U and on the same k-points, another state, with a net moment of 2.0 μB per formula unit, has a gap that is 0.44 eV narrower.", "Occupations of the d shells' natural orbitals, out of 1 for each spin, with U = 1.7 eV on Mn: Mn, majority 0.99 × 2, 0.47 × 3 and minority 0.38 × 3, 0.27 × 2.", "The electrons with a U may settle in several states, and this is the lowest that a search found in this cell."]}, "run_times": {"relaxation_and_ground_state": ["The learned potential PET-OMat, first guess at the structure, which DFT may not use (20 atoms): 11 s on 4 vCPUs (AMD EPYC).", "r²SCAN+U single point, 9 runs: from 5 s (20 atoms, 24 k-points, light settings) to 20 s (40 atoms, 12 k-points, spin-polarised, light settings) on 4 vCPUs, summing to 2.0 min.", "r²SCAN+U single point, 10 runs (spin-polarised): from 8 s (40 atoms, 12 k-points, light settings) to 47 s (40 atoms, 96 k-points) on 16 vCPUs, summing to 2.5 min.", "r²SCAN+U search for the lowest filling of the orbitals, 2 runs (spin-polarised, light settings): 12 s (20 atoms, 12 k-points) and 28 s (40 atoms, 6 k-points) on 4 vCPUs (AMD EPYC).", "r²SCAN+U relaxation (20 atoms, 48 k-points, spin-polarised, 5 steps): 15 s on 16 vCPUs (AMD EPYC).", "r²SCAN+U single point with band energies, 3 runs (40 atoms, spin-polarised): from 19 s (12 k-points, bands at 12 k-points) to 92 s (96 k-points, bands at 110 k-points) on 16 vCPUs (AMD EPYC), summing to 2.7 min.", "r²SCAN+U+SOC single point with band energies (40 atoms, 12 k-points, bands at 12 k-points): 56 s on 16 vCPUs (AMD EPYC).", "Together these used 1.9 vCPU-hours."]}}